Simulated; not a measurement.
{"formula": "SrMgBiI", "space_group": "R-3m", "property": "relaxed structure and formation energy", "method": {"name": "r²SCAN+rVV10", "program": "dft", "known_error": "On layered crystals in our tests, it missed measured formation enthalpies by 0.08 eV per atom and volumes by 1.9% on average. Its competing phases and elements may have used any of our builds. Put on one zero, their energies agreed within 0.13 meV per atom in nine of ten, but about one magnetic run in fifty ended in another state."}, "notes": ["The values with spin–orbit coupling rest on a further run, with no atom moved. All the others leave it out. In our tests on four compounds of Pb, formation energies lay 0.12 eV per atom below measured enthalpies on average without the coupling, and 0.03 below with it.", "The hull is built from a list of measured and predicted phases of these elements, in the same method. Most of those were relaxed by a learned potential and then loosely by DFT, which in a few left the potential's cell as it was.", "Without spin–orbit coupling, which lowers free atoms of Tl, Pb, Bi and Po, the cohesive energy is too high.", "Our list of phases has no other structure of this formula, so none was compared.", "Without spin–orbit coupling, the gap in r²SCAN+rVV10 of a compound of Pb, Bi or Po can be far wider than the real one, as it is in PbTe and Bi₂Te₃.", "With spin–orbit coupling a gap in r²SCAN+rVV10 is usually too narrow, so it needn't be nearer the real one than the gap without."], "structure": {"cell": {"a": 4.785, "c": 44.535}, "sites": [["Sr", "6c", 0, 0, 0.0897], ["Mg", "6c", 0, 0, 0.311], ["Bi", "6c", 0, 0, 0.3774], ["I", "6c", 0, 0, 0.2039]], "relaxed_in": "r²SCAN+rVV10", "before_relaxation": {"source": "a calculated one from the Alexandria database", "space_group": "R-3m", "cell": {"a": 4.854, "c": 46.892}, "sites": [["Sr", "6c", 0, 0, 0.0862], ["Mg", "6c", 0, 0, 0.312], ["Bi", "6c", 0, 0, 0.3758], ["I", "6c", 0, 0, 0.2093]]}}, "values": {"formation_energy_eV_per_atom": -1.191, "energy_above_hull_meV_per_atom": 9, "cohesive_energy_eV_per_atom": 3.13, "band_gap_eV": 1.67, "gap_is_direct": false, "least_direct_gap_eV": 1.87, "density_g_per_cm3": 5.05, "volume_Å3_per_atom": 36.8, "magnetic_order": "none", "formation_energy_with_spin_orbit_eV_per_atom": -1.167, "band_gap_with_spin_orbit_eV": 1.12, "least_direct_gap_with_spin_orbit_eV": 1.33, "dimensions_of_bonding": 2, "is_polar": false, "nearest_neighbours_Å": {"Mg–Bi": 2.93, "Sr–I": 3.28}, "neighbours": {"Sr": "3 I at 3.28 Å and 3 Bi at 3.43 Å", "Mg": "4 Bi (3 at 2.93 and 1 at 2.96 Å) and 3 Mg at 3.41 Å", "Bi": "4 Mg (3 at 2.93 and 1 at 2.96 Å) and 3 Sr at 3.43 Å", "I": "3 Sr at 3.28 Å [ISr₃ trigonal pyramid]"}, "lowest_mixture_of_other_formulas": [{"formula": "SrMg2Bi2", "space_group": "P-3m1", "share_of_atoms": 0.625, "formation_energy_eV_per_atom": -0.753, "structure_is_from": "the Materials Project"}, {"formula": "SrI2", "space_group": "Pnma", "share_of_atoms": 0.375, "formation_energy_eV_per_atom": -1.944, "structure_is_from": "the Materials Project"}], "energy_above_that_mixture_meV_per_atom": 9}, "notes_on_the_results": {"notes": ["DFT reaches this structure both by itself and after a learned potential has taken the relaxation's first steps. No distortion of lower symmetry was looked for, except any that an order of spins or orbitals brings, so the crystal may be unstable against one.", "Through its 3 I, Sr shares corners with 6 Sr (Sr–I–Sr 94°). That count leaves out Mg and Bi.", "The strongest bonds, judged by their lengths, form layers, and the shortest contact between those is I–I at 4.32 Å.", "The formation energy is relative to fcc Sr (ferromagnetic in r²SCAN+rVV10, unlike the real metal; the moments lower that metal by about 8 meV per Sr atom), hcp Mg, rhombohedral Bi and solid I₂.", "No moments survive from a start with parallel spins.", "The band gap is indirect, from Γ to the zone-boundary point k = (0, 0.5, 1). The least direct gap lies at Γ. Here k is in the reciprocal axes of the conventional cell."]}, "run_times": {"relaxation_and_ground_state": ["The learned potential PET-MAD, first guess at the structure, which DFT may not use (8 atoms): 11 s on 4 vCPUs (AMD EPYC).", "r²SCAN+rVV10 single point, 3 runs (8 atoms): from 10 s (25 k-points) to 22 s (49 k-points, spin-polarised) on 4 vCPUs (Intel Xeon), summing to 51 s.", "r²SCAN+rVV10 relaxation, 2 runs (8 atoms, 6 steps): 22 s (16 k-points) and 24 s (49 k-points) on 4 vCPUs (Intel Xeon).", "r²SCAN+rVV10 relaxation (8 atoms, 128 k-points, 3 steps): 6 s on 16 vCPUs (Intel Xeon).", "r²SCAN+rVV10 single point with band energies, 3 runs (8 atoms, 49 k-points): from 13 s (bands at 12 k-points) to 26 s (bands at 35 k-points) on 4 vCPUs (Intel Xeon), summing to 55 s.", "r²SCAN+rVV10+SOC single point with band energies, 2 runs (8 atoms, 25 k-points): 10 s (bands at 7 k-points) and 12 s (with a search for the band edges over many further k-points) on 16 vCPUs (Intel Xeon).", "Together these used 18 vCPU-minutes."]}}